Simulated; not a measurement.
{"formula": "LaThNi2", "space_group": "P2_1/m", "property": "optical response and colour of a metal", "method": {"name": "r²SCAN", "program": "dft", "known_error": "In our tests on 21 metals, its reflectance near 633 nm missed the measured one by 4 percentage points in the median, but by 19 to 28 in copper, TiN and AuAl₂, and in an earlier test by 38 in VN."}, "notes": ["The spectrum is that of independent particles, without local fields or spin–orbit coupling. The free electrons' damping isn't calculated, but taken as 0.1 eV. The transitions between bands are smeared by 0.1 eV, and their lifetimes, which would smooth peaks and dips, are left out.", "A reflectance is a flat surface's at normal incidence, and the colour is that of its mirror reflection in daylight. They and ε are means over polarisations. The film is free-standing and has that mean ε, and the sunlight is AM1.5G. The sphere is far smaller than the wavelength, and a value for a range is a mean over photon energy.", "r²SCAN misplaces the f levels of La, so the transitions from or to them are unreliable.", "The lowest plasmon is taken as the first energy at which ε₁ rises through zero with an ε₂ under 2, or under 5 if that zero is sharp. The strongest peak of energy loss can lie far higher. Over 8 eV ε₁ often grazes zero, so the plasmon can be many eV wide, and another zero could have counted. Its energy hasn't been tested against measurement."], "structure": {"cell": {"a": 5.79, "b": 4.313, "c": 7.461, "beta": 107.65}, "sites": [["La", "2e", 0.2376, 0.25, 0.433], ["Th", "2e", 0.2325, 0.25, 0.9334], ["Ni", "2e", 0.6482, 0.25, 0.2624], ["Ni", "2e", 0.6757, 0.25, 0.8169]], "relaxed_in": "r²SCAN", "starting_structure": "a guess, made by putting other elements into another crystal's structure, and relaxing or resizing it with learned potentials"}, "values": {"unscreened_plasma_energy_of_free_electrons_eV": 3.85, "least_unscreened_plasma_energy_over_polarisations_eV": 3.4, "polarisation_of_plasmon_and_onset": "in the direction in which the crystal conducts best", "lowest_plasmon_eV": 12.89, "interband_onset_eV": null, "reflectance_percent": {"450 nm": 55, "550 nm": 57, "633 nm": 57, "650 nm": 58}, "permittivity_at_633_nm": {"ε1": -2.4, "ε2": 22}, "interband_ε2": {"0.5 eV": 75, "0.75 eV": 49, "1 eV": 38, "1.25 eV": 29, "1.5 eV": 25, "2 eV": 22, "3 eV": 14, "5 eV": 9.3}, "plasmonic_quality_−ε1/ε2_at_633_nm": 0.11, "colour_CIELAB": {"L*": 80, "a*": -1, "b*": 1, "C*": 2}, "sunlight_absorbed_by_an_opaque_piece_percent": 39, "daylight_through_a_10_nm_film_percent": 21, "width_of_hyperbolic_range_eV": 0.0, "absorption_of_a_small_sphere_in_water_um2_per_um3": {"400 to 700 nm": 15, "700 to 1350 nm": 4.9}, "mean_interband_ε2_from_800_to_2500_nm": 40}, "ground_state": {"method": "r²SCAN", "program": "dft", "energy_above_hull_meV_per_atom": 0, "magnetic_order": "none"}, "notes_on_the_results": {"notes": ["The free electrons' plasma energy is 3.85 eV (4.5 along b, 3.6 at 8° from a and 3.4 nearly perpendicular to the ab plane). The plasmon is given for light polarised in the direction in which the crystal conducts best. With the transitions between bands, the lowest plasmon lies at 12.89 eV, where that polarisation's ε₁ rises through zero and ε₂, with the free electrons' part, is 0.68.", "For light polarised in the direction in which the crystal conducts best, the ε₂ of the transitions between bands is already over 1 at 0.3 eV, the lowest energy that is looked at, so no onset is given. A clear window, in which it stays under 1 just above the plasmon, is looked for only where the plasmon lies under 5 eV.", "At 633 nm, depending on the polarisation, the reflectance runs from 55 to 60%, a contrast of 6 points by the unrounded values.", "The absorption of a small sphere of it in water has no strong, clear peak between 0.5 and 5 eV, but rises to 57 μm² per μm³ by 5 eV. The sphere's plasmon needs ε₁ near −3.5 and a small ε₂.", "From 1.01 eV to 1.77 eV, ε₁ is negative for one polarisation and positive for another. But to count as hyperbolic it has to be larger in size than ε₂ in both, and no such range is 0.05 eV wide. Within that stretch it comes nearest at 1.60 eV, where ε is −5.7 + 24i along b and 3.8 + 30i at 9° from c."]}, "run_times": {"this_property": ["r²SCAN single point with independent-particle optics (8 atoms, 336 k-points, 168-point k-mesh for the optics, 180 bands, k·p interpolation between the k-points): 2.3 min on 4 vCPUs (Intel Xeon)."]}}